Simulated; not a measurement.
{"formula": "FeAsSe", "space_group": "P2_1/c", "property": "refractive index and optical absorption", "method": {"name": "r²SCAN by independent particles, moved to HSE06's gap, without excitons, local fields, phonons or spin–orbit coupling", "program": "dft", "known_error": "In our tests on 54 crystals with direct gaps over 1.2 eV, it missed the refractive index measured below the gap by 3% on average, while Abbe numbers were about a quarter too high, and absorption near the edge was often only half the measured."}, "notes": ["The onsets share the error of HSE06's gap. In our tests on eight compounds of Cr, Fe, Co or Ni without moments, HSE06's gap was always wider than the measured one, by 0.5 to 2.3 eV, about as much as it lay above plain r²SCAN's.", "Coordinates of k are in the reciprocal axes of the conventional cell."], "caution": "Some of these results are doubtful; see the notes after them.", "structure": {"cell": {"a": 5.897, "b": 5.838, "c": 5.937, "beta": 112.9}, "sites": [["Fe", "4e", 0.2242, 0.0002, 0.2091], ["As", "4e", 0.3571, 0.6362, 0.123], ["Se", "4e", 0.1558, 0.1313, 0.8218]], "relaxed_in": "r²SCAN", "starting_structure": "a calculated one from the Materials Project"}, "values": {"refractive_index_at_long_wavelengths": 4.37, "electronic_permittivity": 19.1, "refractive_index_at_589_nm": 4.91, "refractive_index_at_589_nm_by_polarisation": {"along b": 4.7, "at 11° from c": 4.82, "at 12° from a": 5.21}, "birefringence_at_long_wavelengths": 0.015, "birefringence_at_589_nm": 0.505, "abbe_number": null, "onset_of_direct_absorption_at_1_per_μm_eV": 1.32, "onset_above_band_gap_eV": 0.18, "onset_of_direct_absorption_at_10_per_μm_eV": 1.5, "direct_absorption_at_589_nm_per_μm": 23, "efficiency_of_an_ideal_solar_cell_0.5_μm_thick_by_direct_absorption_percent": 27.5}, "ground_state": {"method": "r²SCAN", "program": "dft", "energy_above_hull_meV_per_atom": 82, "magnetic_order": "none"}, "notes_on_the_results": {"notes": ["Every transition is moved up by 0.56 eV, which makes the least direct gap 1.30 eV, as in HSE06. The band gap in HSE06 is 1.14 eV, and without phonons nothing is absorbed between the two.", "The transition across r²SCAN's least direct gap, at a point near k = (0.42, 0, −0.08), is weak: its Kane energy 2|p|²/m is 0.01 eV, as a mean over polarisations. The first transition at that point whose mean Kane energy is 1 eV or more lies 1.97 eV higher.", "Some polarisation reaches 1 per μm at 1.31 eV, and at 1.45 eV all of them do, a spread of 0.14 eV. The first polarisation lies along b and the last at 17° from a, 90° apart.", "Up to 8 eV, the mean ε₂, smoothed, has peaks of 26 at 3.1 eV and 25 at 3.7 eV.", "Light of 589 nm lies above the direct gap, so the index there is the real part of a complex one, which we haven't tested and which can change fast with the wavelength. The mean index doesn't rise from 656 nm to 486, where it is 5.15 and 5.15, so it has no Abbe number.", "Sunlight (AM1.5G) offers 43.0 mA/cm² above the band gap of 1.14 eV, of which a film 500 nm thick on a mirror, with no reflection at its front, absorbs 35.5 by direct transitions. With only the radiative loss of a perfect absorber with that gap, a film's efficiency would be 27.5%.", "If this gap lies between the filled and the empty d levels of Fe, HSE06 may overstate it, since in pyrite it sets such levels over 1 eV farther apart than GW does (Zhang and Jiang, 2021, Front. Chem. 9, 747972). The onsets would then be too high, and the index too low.", "The remaining notes are on the crystal's structure and ground state.", "At its size, the gap in r²SCAN is typically 20 to 40% too narrow, by our tests, and can be under half the real one."]}, "run_times": {"this_property": ["HSE06 single point with band energies, 2 runs (12 atoms, 80 k-points): 26 s (bands at 1 k-point) and 42 s (bands at 4 k-points) on 16 vCPUs (AMD EPYC).", "r²SCAN single point with independent-particle optics, 2 runs (12 atoms, 180 k-points): 37 s (1 k-point for the optics, 37 empty bands) and 19 min (60 empty bands) on 4 vCPUs (AMD EPYC).", "Together these used 95 vCPU-minutes."]}}